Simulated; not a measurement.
{"formula": "CeCoC2", "space_group": "Cc", "property": "electric field gradients and quadrupole couplings", "method": {"name": "r²SCAN", "program": "dft", "known_error": "In our tests on 74 crystals, none a known magnet or with a U, 83 quadrupole couplings lay typically 10% from the measured ones, but small ones can be far off, and in four salts with nearly degenerate d orbitals Fe's Mössbauer splittings were mostly 1.6 to 3 times too large."}, "notes": ["The gradients are for atoms at rest. Vzz is the tensor's principal value of largest size. A coupling is the size of eQVzz/h, for the isotope's tabulated quadrupole moment Q (Stone, IAEA, INDC(NDS)-0833, 2021). A site's number counts its element's sites in the structure's order.", "Spin–orbit coupling is left out, which can move the gradients at and beside Ce. In our tests it moved some heavy elements' by next to nothing, and Bi's in Bi₂Se₃ by over half.", "The remaining notes are on the crystal's structure and ground state.", "r²SCAN leaves the 4f electron of trivalent Ce at the Fermi level, which can make an insulator a metal. A partly filled 4f shell has several states in r²SCAN, and a calculation can end in one that is up to 0.1 eV per atom above the lowest.", "r²SCAN can give a metal moments that are too large, or that the real one lacks, and can choose the wrong order."], "caution": "Some of these results are doubtful; see the notes after them.", "values": {"sites": {"Ce": {"Vzz_1e21_V_per_m2": null}, "Co": {"Vzz_1e21_V_per_m2": 3.41, "asymmetry": 0.97, "isotope": "59Co", "quadrupole_coupling_size_MHz": 34.6, "highest_NQR_line_MHz": 6.67}, "C1": {"Vzz_1e21_V_per_m2": -2.42, "asymmetry": 0.7}, "C2": {"Vzz_1e21_V_per_m2": -2.53, "asymmetry": 0.94}}}, "structure": {"cell": {"a": 5.321, "b": 5.326, "c": 7.349, "beta": 101.09}, "sites": [["Ce", "4a", 0, 0.067, 0], ["Co", "4a", 0.0552, 0.4302, 0.6947], ["C", "4a", 0.327, 0.1817, 0.7732], ["C", "4a", 0.4811, 0.0758, 0.9266]], "relaxed_in": "r²SCAN", "starting_structure": "a calculated one from the Materials Project"}, "ground_state": {"method": "r²SCAN", "program": "dft", "energy_above_hull_meV_per_atom": 0, "magnetic_order": "antiferromagnetic", "kind_of_order_is_decided_in_this_method": false}, "notes_on_the_results": {"notes": ["In 10²¹ V/m², Vzz comes out as −3.68 (asymmetry 0.34) at Ce. That isn't given as a value, since the f shell may be partly filled, and this calculation can't be relied on for which of its orbitals are filled.", "By Löwdin's projections, Co's d orbitals hold 7.82 electrons, and dxy + dx²−y² − (dxz + dyz)/2 − dz² is −0.45, with z along the axis of Vzz. These counts move charge from anions to cations, so they compare only between sites with like neighbours, and to about 0.03 electron. A positive imbalance makes Vzz more positive, but uneven p orbitals, which aren't counted, often outweigh it.", "At C1 and C2, a coarser mesh of k-points may change the gradient by up to a quarter, or by 0.04 × 10²¹ V/m² where it is small.", "The gradients are those of the magnetic state, whose order, uneven filling of the orbitals or slight distortion can give a site a gradient or an asymmetry that the structure's symmetry forbids. Where it makes a site's atoms differ, the largest is given. Vzz runs from −3.68 to −3.39 at Ce. An NQR line leaves out the hyperfine field of that order, which would split it.", "Where the asymmetry is near 1, Vzz's sign and axis say little.", "The remaining notes are on the crystal's structure and ground state.", "The magnetic order is undecided, since the lowest states are too close to rank with confidence."]}, "run_times": {"this_property": ["r²SCAN single point with electric field gradients, with its SCF unconverged (16 atoms, 952 k-points, spin-polarised): 27 min on 16 vCPUs (Intel Xeon).", "r²SCAN single point with electric field gradients, 2 runs (16 atoms, spin-polarised): 12 min (468 k-points) and 53 min (952 k-points) on 32 vCPUs.", "r²SCAN single point (16 atoms, 480 k-points, spin-polarised): 8.9 min on 32 vCPUs (AMD EPYC).", "Together these used 47 vCPU-hours."]}}